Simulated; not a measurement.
{"formula": "Rb2CuBrF6", "space_group": "I4/mmm", "property": "relaxed structure and formation energy", "method": {"name": "r²SCAN", "program": "dft", "known_error": "On oxides and halides in our tests, it missed measured formation enthalpies by 0.07 eV per atom and volumes by 1% on average. Its competing phases and elements may have used any of our builds. Put on one zero, their energies agreed within 0.13 meV per atom in nine of ten, but about one magnetic run in fifty ended in another state."}, "notes": ["A learned potential took the relaxation's first steps, and DFT finished it. No distortion of lower symmetry was looked for, except any that an order of spins or orbitals brings, so the crystal may be unstable against one.", "The hull is built from a list of measured and predicted phases of these elements, in the same method. Most of those were relaxed by a learned potential and then loosely by DFT, which in a few left the potential's cell as it was.", "In our tests the cohesive energies of 22 transition metals missed by 0.4 eV per atom on average, and a compound carries its elements' errors in proportion.", "A label such as F1 counts that element's sites, in the structure's order.", "The formation energy is relative to bcc Rb, fcc Cu, solid Br₂ and F₂ molecules.", "Our list of phases has no other structure of this formula, so none was compared.", "r²SCAN puts Cu's and Ag's filled d levels too high, so such a compound's gap is typically 1 to 2 eV too narrow, and can close."], "values": {"formation_energy_eV_per_atom": -2.033, "energy_above_hull_meV_per_atom": 63, "cohesive_energy_eV_per_atom": 3.23, "band_gap_eV": 1.05, "gap_is_direct": false, "least_direct_gap_eV": 1.07, "density_g_per_cm3": 3.92, "volume_Å3_per_atom": 18.16, "magnetic_order": "none", "dimensions_of_bonding": 3, "is_polar": false, "nearest_neighbours_Å": {"Cu–F": 1.78, "Br–F": 1.96, "Rb–F": 3.19}, "neighbours": {"Rb": "12 F (8 at 3.19 and 4 at 3.27 Å) [distorted RbF₁₂ cuboctahedron]", "Cu": "6 F (4 at 1.78 and 2 at 2.30 Å)", "Br": "2 F at 1.96 Å (180° apart)", "F1": "1 Br at 1.96 Å, 1 Cu at 2.30 Å (Br–F–Cu 180°) and 4 Rb at 3.27 Å", "F2": "1 Cu at 1.78 Å and 4 Rb at 3.19 Å"}, "shortest_distances_of_other_pairs_Å": {"Rb–Cu": 3.9}, "lowest_mixture_of_other_formulas": [{"formula": "Rb2CuF5", "space_group": "P4/mmm", "share_of_atoms": 0.6, "formation_energy_eV_per_atom": -2.444, "structure_is_from": "Alexandria"}, {"formula": "RbBrF4", "space_group": "I4/mcm", "share_of_atoms": 0.225, "formation_energy_eV_per_atom": -1.739, "structure_is_from": "OQMD"}, {"formula": "RbCu2F6", "space_group": "Fd-3m", "share_of_atoms": 0.113, "formation_energy_eV_per_atom": -2.114, "structure_is_from": "Alexandria"}, {"formula": "Br2", "share_of_atoms": 0.062}], "energy_above_that_mixture_meV_per_atom": 63}, "structure": {"cell": {"a": 6.524, "c": 8.53}, "sites": [["Rb", "4d", 0, 0.5, 0.25], ["Cu", "2a", 0, 0, 0], ["Br", "2b", 0, 0, 0.5], ["F", "4e", 0, 0, 0.2699], ["F", "8h", 0.1928, 0.1928, 0]], "relaxed_in": "r²SCAN", "before_relaxation": {"source": "a calculated one from the Alexandria database", "space_group": "I4/mmm", "cell": {"a": 6.587, "c": 8.769}, "sites": [["Rb", "4d", 0, 0.5, 0.25], ["Cu", "2a", 0, 0, 0], ["Br", "2b", 0, 0, 0.5], ["F", "4e", 0, 0, 0.2747], ["F", "8h", 0.1955, 0.1955, 0]]}}, "notes_on_the_results": {"notes": ["No moments survive from a start with parallel spins.", "The band gap is indirect, from the zone-boundary point k = (0.5, 0.5, 0) to Γ. The least direct gap lies at the zone-boundary point k = (0.5, 0.5, 0). Here k is in the reciprocal axes of the conventional cell."]}, "run_times": {"relaxation_and_ground_state": ["The learned potential PET-MAD, first guess at the structure, which DFT may not use (10 atoms): 11 s on 4 vCPUs (Intel Xeon).", "r²SCAN single point, 2 runs (10 atoms): 11 s (192 k-points) and 14 s (75 k-points, spin-polarised) on 4 vCPUs (Intel Xeon).", "r²SCAN relaxation (10 atoms, 75 k-points, 7 steps): 22 s on 4 vCPUs (Intel Xeon).", "r²SCAN single point with band energies, 3 runs (10 atoms, 75 k-points): from 10 s (bands at 59 k-points) to 12 s (bands at 20 k-points) on 4 vCPUs (Intel Xeon), summing to 34 s.", "Together these used 6.1 vCPU-minutes."]}}